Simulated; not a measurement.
{"what": "the N 1s and Si 2p XPS lines at a defect", "defect": "a vacancy of O", "passivant": "NH", "place": "0.3 Å into the amorphous Si₄O₅N₂ from interface 1, Si(001) under Si₄O₅N₂", "stack": "Si₄O₅N₂ on Si(001)", "series": ["XPS lines: the passivants of one O vacancy (at O224, a vacancy of O) in a stack of Si₄O₅N₂ on Si(001), by the passivant"], "model": "The clean cell has 236 atoms and is 11.5 × 11.5 Å in the plane. It repeats 18 Å of Si and 11 Å of amorphous Si₄O₅N₂, with no vacuum. In the plane the Si has r²SCAN's lattice constant (a = 5.444 Å). The film is one small, fully bonded network of about 2.4 g/cm³, which stands in for the glass. The channel's atoms with one, two and three bonds to O or N number 4, 4 and 1 at interface 1, and 4, 5 and 3 at interface 2. The cell is one of 48 networks that were annealed by switching bonds under a model of springs, with six H atoms on chosen sorts of site. The learned potential PET-MAD relaxed the lowest, and r²SCAN chose among eight for a low energy, a clean gap, a small field in the channel and a usual density. The cell was aged until 47 anneals and pushes with PET-MAD proposed nothing that r²SCAN put 0.01 eV lower. r²SCAN then relaxed its atoms and its period. A real interface has many local structures, and this is only one.", "method": "XPS binding energies by ΔSCF in VASP 6.6.1, with plane waves to 420 eV and PAW potentials, in the screened hybrid HSE06, the meta-GGA r²SCAN and the GGA PBEsol, each self-consistent. A binding energy is the total energy with one core electron taken from one atom, less the ground state's, with the atoms held. The valence electrons relax about the hole. The hole is spherical and has no spin, and the other core electrons are frozen, so there are no multiplets, spin–orbit splittings, satellites or widths. The structures were relaxed beforehand in our DFT code's HSE06. The runs have the one k-point (¼, ¼, ¼). The electron leaves the cell, and the hole's periodic images are removed by this study's own solution of Komsa and Pasquarello's model, with the layers' calculated optical permittivities. That leaves a lone hole at its nearest interface, with the thick layer on each side going on for ever, and with any layer of under 8.5 Å between them as it is. No layer has free carriers. The defect has the lowest form that a search found near its site, from starts that were built by rule or proposed by learned potentials. It's named as it was built, and its bonds show what it became. Only a few of the added and near atoms have a hole. Most near ones were picked for a bond to an added atom or for the largest change of their potential in our DFT code, so they aren't typical. Each charge has the spin that a search for lower electronic states found in our DFT code, and keeps it with the hole. Of the charges that stayed at the defect, those given are up to three that HSE06 has lowest as the Fermi level crosses the gap of Si, with the one at its top, and the neutral one of a bare O vacancy. None under −4 was tried, and those over +4 only for some impurities and added protons. The defect's own images are removed by that model too, with static permittivities, and its cell is lined up with the clean stack at the far atoms. The PAW files are H, N, O and Si_GW. VASP's warning from BRMIX comes once, as a charged cell's run starts from neutral atoms' densities, and is harmless there. Where mixing didn't settle, a run went on by direct minimisation, and any error from FEXCP is that first try's.", "known_errors": "Against measurements, this study's HSE06 values (r²SCAN's at metals) were off on average by 0.32 eV (28.4%) in 55 shifts of atoms at interfaces or defects (with the right sign in 50 of the 51 of 0.3 eV or more), 0.33 eV (12.1%) in 16 shifts between layers (with the right sign in 16 of the 16 of 0.3 eV or more) and 0.42 eV (42% of a typical shift of 1 eV) in 38 lines counted from another element's or from a metal's Fermi level. Our marks are 25% with nine right signs in ten for each of the first two groups, and 0.5 eV for the third. By those, the first misses. Without GeO₂'s values, whose miss led us to change Ge's PAW file, the first group was 0.29 eV (26.6%) off, and the first misses. 49 more measured values have no calculated one. A measured peak's assignment to a bonding is itself often inferred, and some were measured on another shell, as Ga's and Ge's 3d. Of the shifts in the first two groups, Si's 36 were 0.20 eV (10.8%) off. As a test of the frozen core, HSE06's shifts between gas molecules were set against all-electron ΔSCF in PySCF: N 1s was, on average over 5 shifts, 0.07 eV (2%) off; Si 2p was, on average over 5 shifts, 0.26 eV (12%) too large. In r²SCAN, a cell of twice the area moved six shifts in three clean stacks by up to 0.04 eV (4% of a shift of 1 eV), and a 4 × 4 mesh of k-points by up to 0.01. A shift between two layers includes this model's interface dipole. Its error can only be judged from the band offsets, which have the functional's own error too. Over this study's defects the size checks average 0.02, 0.03 and 0.07 eV at charges 0, ±1 and ±2 (about 9, 3 and 6% of the initial-state changes), though far-reaching forms have none. At ±3 and ±4, where few have one, the correction for the defect's images averages 0.4 eV (25%). No higher charge has one, so those are the least sure. ", "conventions": "A shift is positive where the binding energy is higher, and counts from a layer's mean line in the clean stack: N 1s from that of the amorphous Si₄O₅N₂ and Si 2p from that of the Si. A mean line is that of the layer's regular inner atoms, with their mean initial state and the mean screening of up to three of them. A shift's initial-state part is that of the core's Kohn–Sham level in the ground state, and its final-state part is the rest, which comes from how the hole is screened. Each binding energy is calculated as a difference from the same line in a gas, and put on an absolute scale by the measured N 1s at 405.56 eV in NH₃ (as given in Huang, J. Chem. Theory Comput., 20, 7990, 2024) and Si 2p at 107.3 eV in SiH₄ (as given in Ozaki, arXiv:1607.05544, 2016). A shift uses no measured value. The valence edge of Si is its bulk's, at the layer's middle in the clean stack, in each functional's own bands, and a crystal's includes spin–orbit coupling. Its distance from this cell's last filled level is our DFT code's, with r²SCAN's for PBEsol. A measurement from the Fermi level is higher by that level's height over the edge. An IAO charge is an atom's charge in our DFT code's intrinsic atomic orbitals, in HSE06, without the hole. Atoms keep their numbers in the clean stack. A depth counts from the plane that divides two layers, which an interface's own atoms can lie on either side of. Both interfaces are Si(001) under Si₄O₅N₂. Added atoms follow the last. A change is an atom's binding energy with the defect, less its own in the clean stack. Places in Å count from the defect's centre, with z across the layers.", "mean_lines_of_the_clean_stack": [{"line": "Si 2p", "layer": "Si", "inner_atoms": 81, "of_which_a_hole_counts_in_the_mean": 1, "shift_eV": "the zero", "Si 2p binding energy from the valence edge of Si, eV": {"HSE06": 99.16, "r²SCAN": 99.3, "PBEsol": 99.62}, "standard_deviation_of_their_initial_state_shifts_in_PBEsol_eV": 0.12, "slope_of_the_layer's_initial_state_shifts_along_z_in_PBEsol_eV_per_nm": 0.03, "part of the line that is screening by the other layers, in the continuum model, eV": 0.02}, {"line": "Si 2p", "layer": "amorphous Si₄O₅N₂", "inner_atoms": 14, "of_which_a_hole_counts_in_the_mean": 3, "shift_eV": {"HSE06": 3.64, "r²SCAN": 3.76, "PBEsol": 3.39}, "Si 2p binding energy from the valence edge of Si, eV": {"HSE06": 102.8, "r²SCAN": 103.06, "PBEsol": 103.01}, "standard_deviation_of_their_initial_state_shifts_in_PBEsol_eV": 0.24, "slope_of_the_layer's_initial_state_shifts_along_z_in_PBEsol_eV_per_nm": -0.26, "part of the line that is screening by the other layers, in the continuum model, eV": -0.2}, {"line": "N 1s", "layer": "amorphous Si₄O₅N₂", "inner_atoms": 5, "of_which_a_hole_counts_in_the_mean": 3, "shift_eV": "the zero", "N 1s binding energy from the valence edge of Si, eV": {"HSE06": 397.67, "r²SCAN": 397.91, "PBEsol": 398.19}, "standard_deviation_of_their_initial_state_shifts_in_PBEsol_eV": 0.24, "slope_of_the_layer's_initial_state_shifts_along_z_in_PBEsol_eV_per_nm": -0.26, "part of the line that is screening by the other layers, in the continuum model, eV": -0.27}], "the_same_atoms_in_the_clean_stack": [{"atom": "Si110", "place": "1.1 Å into the Si from interface 1", "bonds_angstrom": {"O224": 1.648, "Si101": 2.339, "Si102": 2.379, "Si109": 2.507}, "iao_charge": 0.55, "Si 2p shift, eV": {"HSE06": 1.04, "r²SCAN": 1.05, "PBEsol": 0.93}, "parts_of_PBEsol's_shift_eV": {"initial_state": 0.66, "final_state": 0.27}}, {"atom": "Si169", "place": "1.7 Å into the amorphous Si₄O₅N₂ from interface 1", "bonds_angstrom": {"O224": 1.609, "O223": 1.637, "O206": 1.674, "N129": 1.77}, "iao_charge": 1.75, "Si 2p shift, eV": {"HSE06": 3.95, "r²SCAN": 4.04, "PBEsol": 3.63}, "parts_of_PBEsol's_shift_eV": {"initial_state": 1.95, "final_state": 1.68}}, {"atom": "N131", "place": "0.4 Å into the amorphous Si₄O₅N₂ from interface 1", "bonds_angstrom": {"Si165": 1.691, "Si178": 1.712, "Si116": 1.75}, "bond_angles_degrees": [89, 122, 140], "iao_charge": -1.15, "N 1s shift, eV": {"HSE06": -0.87, "r²SCAN": -0.86, "PBEsol": -0.83}, "parts_of_PBEsol's_shift_eV": {"initial_state": -0.28, "final_state": -0.55}}], "with_the_defect": [{"charge": "0", "net_spin_moment_mu_B": 0, "Fermi levels at which our DFT code's HSE06 has it lowest of the charges that stayed at the defect, in eV over the valence edge of Si where that layer comes nearest, in a gap of 1.13 eV": [0.0, 1.13], "place": "0.2 Å into the amorphous Si₄O₅N₂ from interface 1", "new_bonds_angstrom": {"Si110–N237": 1.73, "Si169–N237": 1.69, "N237–H238": 1.02}, "atoms_with_a_hole": [{"atom": "N237", "which": "added", "place": "0.2 Å into the amorphous Si₄O₅N₂ from interface 1", "bonds_angstrom": {"H238": 1.021, "Si169": 1.693, "Si110": 1.735}, "bond_angles_degrees": [108, 109, 138], "iao_charge": -1.03, "N 1s shift, eV": {"HSE06": -0.6, "r²SCAN": -0.58, "PBEsol": -0.63}, "parts_of_PBEsol's_shift_eV": {"initial_state": -0.11, "final_state": -0.52}}, {"atom": "Si110", "which": "bonded to the added N", "place": "1.1 Å into the Si from interface 1", "bonds_angstrom": {"N237": 1.735, "Si101": 2.344, "Si102": 2.369, "Si109": 2.507}, "iao_charge": 0.44, "Si 2p shift, eV": {"HSE06": 0.62, "r²SCAN": 0.63, "PBEsol": 0.54}, "parts_of_PBEsol's_shift_eV": {"initial_state": 0.31, "final_state": 0.23}, "change_eV": {"HSE06": -0.42, "r²SCAN": -0.42, "PBEsol": -0.39}, "parts_of_PBEsol's_change_eV": {"initial_state": -0.34, "final_state": -0.05}}, {"atom": "Si169", "which": "bonded to the added N", "place": "1.7 Å into the amorphous Si₄O₅N₂ from interface 1", "bonds_angstrom": {"O223": 1.637, "O206": 1.688, "N237": 1.693, "N129": 1.774}, "iao_charge": 1.68, "Si 2p shift, eV": {"HSE06": 3.51, "r²SCAN": 3.6, "PBEsol": 3.22}, "parts_of_PBEsol's_shift_eV": {"initial_state": 1.65, "final_state": 1.57}, "change_eV": {"HSE06": -0.44, "r²SCAN": -0.44, "PBEsol": -0.41}, "parts_of_PBEsol's_change_eV": {"initial_state": -0.3, "final_state": -0.11}}, {"atom": "N131", "which": "2.5 Å from the defect's centre", "place": "0.4 Å into the amorphous Si₄O₅N₂ from interface 1", "bonds_angstrom": {"Si165": 1.703, "Si178": 1.723, "Si116": 1.768}, "bond_angles_degrees": [89, 121, 140], "iao_charge": -1.14, "N 1s shift, eV": {"HSE06": -0.65, "r²SCAN": -0.66, "PBEsol": -0.62}, "parts_of_PBEsol's_shift_eV": {"initial_state": -0.01, "final_state": -0.61}, "change_eV": {"HSE06": 0.21, "r²SCAN": 0.2, "PBEsol": 0.21}, "parts_of_PBEsol's_change_eV": {"initial_state": 0.27, "final_state": -0.06}}], "near_atoms_angstrom": {"H238": [-0.51, 0.02, 0.0], "N237": [0.51, -0.02, 0.0], "Si169": [1.09, 0.43, 1.52], "Si110": [0.98, -1.1, -1.29], "N131": [-2.48, -0.33, 0.22], "O206": [0.66, -0.85, 2.53], "N129": [0.49, 2.05, 1.94], "Si101": [-0.84, -0.64, -2.7], "O231": [-1.13, -2.49, 1.29], "O223": [2.7, 0.7, 1.35], "Si116": [-2.78, -0.91, -1.43], "Si165": [-2.89, 0.98, 1.23], "Si178": [-2.56, -1.96, 0.77], "O203": [-1.89, 1.07, 2.55], "Si176": [-0.26, -2.25, 2.65], "O187": [-2.81, 2.26, 0.26], "Si102": [3.02, -0.51, -2.32], "Si171": [-0.82, 2.24, 3.02], "N136": [-2.97, -2.55, -0.76]}, "PBEsol's initial-state changes of the near atoms' lines, with no hole, eV": {"Si169 2p": -0.3, "Si110 2p": -0.34, "N131 1s": 0.27, "O206 1s": -0.07, "N129 1s": -0.1, "Si101 2p": 0.0, "O231 1s": 0.03, "O223 1s": 0.03, "Si116 2p": 0.1, "Si165 2p": 0.12, "Si178 2p": 0.1, "O203 1s": 0.07, "Si176 2p": -0.01, "O187 1s": 0.05, "Si102 2p": 0.01, "Si171 2p": -0.01, "N136 1s": 0.07}}], "agreement_of_the_functionals_on_the_changes": {"margin": 0.1, "all methods": {"on_each_atom's_sign": {"agree": 3, "disagree": 0}, "on_each_pair's_order": {"agree": 2, "disagree": 0, "too_close_to_tell": 1}}, "r²SCAN against HSE06": {"on_each_atom's_sign": {"agree": 3, "disagree": 0}, "on_each_pair's_order": {"agree": 2, "disagree": 0, "too_close_to_tell": 1}, "mean_difference": -0.00333, "mean_absolute_difference_as_percent_of_the_mean_size": 0.9, "mean_absolute_difference_in_changes_between_atoms_as_percent_of_their_mean_size": 1.5}, "PBEsol against HSE06": {"on_each_atom's_sign": {"agree": 3, "disagree": 0}, "on_each_pair's_order": {"agree": 2, "disagree": 0, "too_close_to_tell": 1}, "mean_difference": 0.02, "mean_absolute_difference_as_percent_of_the_mean_size": 5.6, "mean_absolute_difference_in_changes_between_atoms_as_percent_of_their_mean_size": 4.6}}, "median minutes for one hole on 32 CPUs, with each functional starting from the last one's orbitals": {"PBEsol": 3.5, "r²SCAN": 4.5, "HSE06": 16.1}, "run_times": ["single points of the ground state in VASP, in PBEsol, then r²SCAN, then HSE06, 2 runs (236 to 237 atoms): 1,782 to 2,235 s each on 32 vCPUs (AMD EPYC).", "single points with a core hole in VASP, in PBEsol, then r²SCAN, then HSE06, 14 runs (236 to 237 atoms): 1,089 to 2,112 s each on 32 vCPUs (AMD EPYC, Intel Xeon)."]}